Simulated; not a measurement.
{"formula": "CaYPtZn", "space_group": "Amm2", "property": "plasma frequency and Fermi velocity", "method": {"name": "r²SCAN", "program": "The DFT code and BoltzTraP2 26.3.1", "known_error": "In our tests on 28 metals, its plasma frequencies missed the measured ones by 13% in the median and were mostly too high, most of all in the magnets Fe and FeSn, at 1.7 and 2.6 times the measured."}, "notes": ["BoltzTraP2 interpolated the bands from 342 irreducible k-points. The sums over the Fermi surface are at 300 K, without spin–orbit coupling. The plasma frequency is Drude's, unscreened. All electrons are taken to have one mean free path λ, which isn't calculated. Correlations that make electrons heavier are left out."], "values": {"plasma_frequency_eV": 3.52, "rms_fermi_velocity_1e5_m_per_s": 4.36, "resistivity_times_mean_free_path_1e-16_ohm_m2": 18.6, "lowest_plasma_frequency_eV": 3.37, "highest_plasma_frequency_eV": 3.62, "resistivity_times_mean_free_path_along_best_axis_1e-16_ohm_m2": 17.7, "resistivity_times_mean_free_path_along_worst_axis_1e-16_ohm_m2": 20.2}, "structure": {"cell": {"a": 4.182, "b": 3.962, "c": 11.268}, "sites": [["Ca", "2a", 0, 0, 0], ["Y", "2b", 0.5, 0, 0.2866], ["Pt", "2a", 0, 0, 0.7232], ["Zn", "2b", 0.5, 0, 0.5791]], "relaxed_in": "r²SCAN", "starting_structure": "a calculated one from the Alexandria database"}, "ground_state": {"method": "r²SCAN", "program": "dft", "energy_above_hull_meV_per_atom": 43, "magnetic_order": "none"}, "notes_on_the_results": {"notes": ["The plasma frequency is 3.62 eV along a, 3.57 along c and 3.37 along b, with a root mean square of 3.52. On their own k-mesh, these sums have 0.58 states per eV and atom at the Fermi level.", "The resistivity times λ is 17.7 × 10⁻¹⁶ Ω m² along c, 18.1 along a and 20.2 along b, with a harmonic mean of 18.6."]}, "run_times": {"this_property": ["r²SCAN single point with band energies, 3 runs (4 atoms, 480 k-points): from 17 s (bands at 149 k-points) to 31 s (bands at 342 k-points) on 4 vCPUs, summing to 78 s.", "BoltzTraP2, band interpolation and Boltzmann transport, 2 runs (4 atoms, 4 bands): 6 s (149 irreducible k-points) and 6 s (342 irreducible k-points) on 4 vCPUs (AMD EPYC).", "Together these used 6.0 vCPU-minutes."]}}